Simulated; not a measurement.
{"material": "amorphous Al₃O₃N", "defect": "Cl in place of O", "method": "These results are calculated by density functional theory, in the hybrid HSE06 unless a key names another functional. The film is modelled by 6 periodic cells, with no surface, which were chosen from 12 for a low energy and a wide gap. First the learned potential PET-MAD-S 1.6 quenched them from the melt at about 60 K/ps, with springs to keep hot anions from pairing. r²SCAN then aged each by keeping whichever of over 100 local disturbances lowered it, and r²SCAN+rVV10 relaxed it to zero stress. Plain r²SCAN then relaxed its atoms once more. Each site is a random O atom of a cell. The film only relaxes about the defect, and isn't melted or annealed with it, so an impurity that was there during growth may be bonded otherwise. Our plane-wave PAW DFT code relaxed each charge at fixed volume and spin, first in r²SCAN (500 eV) from distorted starts and from the neighbouring charges' structures, and then in HSE06 (450 eV) from the best of those, at the k-point (¼, ¼, ¼), with Γ too for the band edges. Spin–orbit coupling and zero-point motion are left out. Charged cells have Kumagai and Oba's correction, and vertical levels that of Gake et al., both in our own code, with the film's dielectric constants from perturbation theory in r²SCAN, at Γ in one to three of its cells.", "known_error": "In our tests, mostly on vacancies, H and main-group guests in oxides and nitrides, a site's thermodynamic level in HSE06 moved by 0.05 eV in VASP at the same structures (root mean square), by 0.2 in a cell four times as large, and by 0.2 with 60% more starts, which moved a mean of six sites by 0.1. Most hardly moved, and a few by 1 eV or more. Those starts moved HSE06's vertical levels by 0.4 eV, and formation energies in both HSE06 and r²SCAN by 0.2, apart from two sites in Si₃N₄. Where we compared them, HSE06's gaps of such cells lay from about 1.5 eV under measured ones (SiO₂ and AlN) to about 1 over (Nb₂O₅), so whether a level near an edge is in a real film's gap isn't settled.", "check_against_measurements": "We found no measured level of an identified defect in an amorphous nitride. In HSE06, eleven vertical levels in amorphous oxides were 0.9 eV from measured absorption, photoemission and detrapping energies (root mean square), which misses our bar of 0.6, though an absorption also has the attraction that these leave out. The error in a change was 1.2 eV, against 2.1 for predicting none. HSE06's thermodynamic levels in two silicate glasses failed against redox potentials in melts: under 80% of pairs were in order, and changes were worse than predicting none. A melt compensates each charge and these cells don't, and the errors follow the defect's charge, by about 1 eV for each unit.", "warnings": [], "definitions": "A level is the Fermi level at which two relaxed charges are equal in energy, whatever barrier lies between them. A vertical level keeps the atoms of its first charge, and has no attraction between electron and hole. Each method's edges are its own highest filled and lowest empty levels of the same cell with nothing added. They can be tail states, and they and the film's own traps can lie on the miscoordinated atoms that a fast quench leaves. U is the level at which a charge gains an electron less that at which it loses one. It is given only at sites where every carrier is on or beside the defect, so its mean needn't be the difference of the mean levels. A carrier counts as spread if under about half of it lies in a sphere of 15 atoms' volume. So small a cell can't hold a shallow, hydrogen-like state. A state with no unpaired electron is spin-restricted. Each method has its own state of each charge, which is the lowest that it found, except that one with a spread carrier has to be 0.7 eV lower to count, and one with a carrier trapped elsewhere 0.5 eV. Charges that weren't tried can be lower, as the film itself can trap further carriers. A bond is any contact within 0.45 Å of the covalent radii's sum that no third atom bridges at over 80°. Formation energies have the Fermi level at the method's own valence edge, and exchange atoms with Cl₂ molecules and O₂ molecules. They leave out what the glass itself gained, where undoing the defect shows a gain. An atom's spin or share is that in its Voronoi cell.", "charges_tried": ["+1", "0", "−1"], "site": "6 of 6", "place_angstrom": [3.75, 7.12, 6.61], "bonds_of_the_O_that_was_there_in_r2scan": "Al at 1.80, Al at 1.81, Al at 1.82 Å", "the_host_cells_atoms_by_number_of_bonds_in_r2scan": {"Al": {"4": 30, "5": 16, "6": 2}, "N": {"3": 3, "4": 13}, "O": {"3": 41, "4": 7}}, "structure_before_relaxing_made_from_the_r2scan_host": {"lattice_angstrom": [[10.571, -0.073, -0.04], [-0.075, 10.86, 0.079], [-0.041, 0.079, 10.579]], "positions_angstrom": {"Al1": [8.94, 5.71, 9.36], "Al2": [2.01, 1.91, 4.9], "Al3": [0.2, 10.23, 4.51], "Al4": [6.07, 4.54, 8.64], "Al5": [5.34, 1.67, 9.8], "Al6": [-0.13, 4.74, 6.77], "Al7": [8.74, 5.24, 4.25], "Al8": [7.99, 3.13, 10.71], "Al9": [10.03, 6.71, 1.65], "Al10": [9.63, 2.26, 4.95], "Al11": [1.57, 8.31, 3.0], "Al12": [0.08, 1.65, 10.36], "Al13": [0.91, 4.6, 4.06], "Al14": [5.03, 9.9, 1.09], "Al15": [8.02, 10.0, 6.24], "Al16": [2.28, 0.01, 1.42], "Al17": [7.71, 8.81, 0.85], "Al18": [6.19, 1.69, 6.81], "Al19": [2.73, 2.69, -0.15], "Al20": [0.58, 1.85, 7.75], "Al21": [6.01, 4.5, 5.49], "Al22": [3.66, 4.23, 3.68], "Al23": [4.29, 7.11, 2.81], "Al24": [0.39, 4.37, 10.06], "Al25": [3.97, 7.96, 8.19], "Al26": [6.89, 2.9, 3.47], "Al27": [0.96, 7.15, 8.51], "Al28": [0.68, 9.63, 7.32], "Al29": [5.46, 6.88, 0.22], "Al30": [6.91, 6.31, 2.73], "Al31": [8.07, 0.53, 8.9], "Al32": [3.58, 2.64, 7.57], "Al33": [5.37, 4.1, 1.15], "Al34": [3.34, 5.34, 9.46], "Al35": [7.77, 6.62, 6.83], "Al36": [6.03, 8.68, 5.1], "Al37": [4.52, 1.37, 3.05], "Al38": [3.59, 10.78, 6.03], "Al39": [0.26, 7.02, 5.55], "Al40": [7.05, 8.45, 8.53], "Al41": [7.52, 11.0, 3.33], "Al42": [3.05, -0.09, 9.0], "Al43": [10.13, 9.89, 1.95], "Al44": [3.09, 5.43, 6.42], "Al45": [9.74, 9.33, 10.04], "Al46": [2.92, 8.38, 5.62], "Al47": [2.58, 8.2, 10.83], "Al48": [1.9, 5.64, 1.59], "N49": [0.14, 8.69, 8.81], "N50": [0.01, 5.43, 8.49], "N51": [9.47, 8.42, 1.13], "N52": [4.31, 8.11, 1.16], "N53": [7.45, 0.49, 7.2], "N54": [2.71, 7.12, 9.28], "N55": [7.9, 9.62, 9.66], "N56": [7.01, 4.77, 4.01], "N57": [1.32, 5.42, 5.65], "N58": [7.09, 8.33, 6.63], "N59": [5.13, 5.26, 10.09], "N60": [9.25, 6.0, 5.9], "N61": [1.43, 7.4, 1.42], "N62": [3.48, 4.44, 7.88], "N63": [2.2, 4.49, 0.18], "N64": [1.21, 10.09, 2.79], "O65": [1.08, 2.79, 9.23], "O66": [9.74, 1.16, 8.77], "O67": [9.87, 5.59, 0.27], "O68": [1.92, 9.99, 5.71], "O69": [6.73, 9.95, 1.81], "O70": [4.72, 3.17, 2.85], "O71": [8.3, 1.82, 3.95], "O72": [3.13, 5.62, 2.83], "O73": [9.85, 9.91, 6.1], "O74": [6.52, 5.28, 7.01], "O75": [3.47, 1.07, 4.45], "O76": [7.2, 1.65, 10.07], "O77": [4.47, 1.2, 6.82], "O78": [6.24, 2.77, 5.45], "O79": [7.74, 4.36, 9.42], "O80": [10.08, 2.88, 6.63], "O81": [7.02, 7.21, 0.99], "O82": [1.45, 0.26, 8.03], "O83": [4.87, 10.8, 10.08], "O84": [4.46, 9.4, 5.41], "O85": [5.84, 7.48, 3.78], "O86": [4.27, 4.78, 5.21], "O87": [4.53, 2.68, 0.38], "O88": [7.04, 3.47, 1.54], "O89": [7.08, 10.03, 4.72], "O90": [3.51, 9.62, 7.82], "O91": [3.01, 7.87, 3.92], "O92": [5.48, 7.89, 9.13], "O93": [0.49, 5.39, 2.6], "O94": [2.13, 3.34, 3.87], "O95": [10.22, -0.06, 0.38], "O96": [9.8, 2.95, 0.26], "O97": [0.29, 8.17, 4.24], "O98": [2.08, 2.31, 6.61], "O99": [2.36, 9.97, 10.57], "O100": [8.01, 6.91, 8.58], "O101": [8.71, 6.39, 2.9], "O102": [9.22, 10.39, 3.33], "O103": [3.4, 1.7, 9.1], "O104": [0.41, 1.23, 4.7], "O105": [5.68, 2.77, 8.27], "O106": [5.38, 5.71, 2.01], "O107": [9.87, 3.87, 4.27], "O108": [1.27, 7.86, 6.74], "O109": [6.21, 1.24, 3.05], "O110": [3.98, 0.13, 1.93], "O111": [1.74, 1.57, 0.8], "Cl112": [3.75, 7.12, 6.61]}}, "gap_in_hse06_ev": 3.96, "gap_in_r2scan_ev": 3.12, "levels": [{"charges": "+1/0", "above_valence_edge_in_hse06_ev": 3.9, "below_conduction_edge_in_hse06_ev": 0.07, "above_valence_edge_in_r2scan_ev": 3.22, "notes_on_hse06": ["Here a carrier lies mainly on the film's atoms beyond the defect's first neighbours at charge 0, in a trap that the film has anyway or that the defect made."]}, {"charges": "0/−1", "above_valence_edge_in_hse06_ev": 3.72, "below_conduction_edge_in_hse06_ev": 0.25, "above_valence_edge_in_r2scan_ev": 3.18, "notes_on_hse06": ["Here a carrier lies mainly on the film's atoms beyond the defect's first neighbours at charge 0 and −1, in a trap that the film has anyway or that the defect made."]}, {"charges": "+1/−1", "above_valence_edge_in_hse06_ev": 3.81, "below_conduction_edge_in_hse06_ev": 0.16, "above_valence_edge_in_r2scan_ev": 3.2, "notes_on_hse06": ["Here a carrier lies mainly on the film's atoms beyond the defect's first neighbours at charge −1, in a trap that the film has anyway or that the defect made."]}], "states_in_hse06": [{"charge": "+1", "unpaired_electrons": 0, "lowest_of_the_charges_tried_at_fermi_levels": "below 3.81 eV", "formation_energy_in_hse06_ev": 2.28, "formation_energy_in_r2scan_ev": 2.96, "correction_included_in_hse06_ev": 0.27, "bonds_of_the_added_Cl": "Al at 2.23, Al at 2.27 Å", "unpaired_electrons_tried_in_either_method": [0], "starts": {"HSE06": 1, "r²SCAN": 7}, "largest_force_ev_per_angstrom": 0.011, "relaxed_positions_of_atoms_that_moved_over_0.15_angstrom": {"Al20": [0.37, 1.88, 7.85], "Al25": [4.01, 8.12, 8.42], "Al32": [3.76, 2.54, 7.66], "Al42": [2.8, -0.08, 8.92], "Al44": [2.76, 4.55, 6.4], "N57": [1.22, 5.29, 5.65], "N62": [3.52, 4.33, 8.02], "O82": [1.36, 0.39, 7.85], "O83": [5.03, 10.77, 10.14], "O86": [4.17, 4.49, 5.25], "O98": [2.33, 2.68, 6.43], "Cl112": [4.18, 6.91, 6.55]}}, {"charge": "0", "unpaired_electrons": 1, "carriers": "some trapped elsewhere in the film", "formation_energy_in_hse06_ev": 6.17, "formation_energy_in_r2scan_ev": 6.18, "bonds_of_the_added_Cl": "Al at 2.23, Al at 2.27 Å", "atoms_with_most_spin": [{"atom": "Al10", "spin": 0.44, "from_the_added_atom_angstrom": 7.3, "bonds": "O at 1.81, O at 1.84, O at 1.84, O at 2.03 Å"}, {"atom": "Al15", "spin": 0.11, "from_the_added_atom_angstrom": 5.0, "bonds": "O at 1.81, N at 1.83, O at 1.84, N at 2.01 Å"}], "unpaired_electrons_tried_in_either_method": [1], "starts": {"HSE06": 3, "r²SCAN": 12}, "largest_force_ev_per_angstrom": 0.025, "relaxed_positions_of_atoms_that_moved_over_0.15_angstrom": {"Al10": [9.44, 2.07, 4.96], "Al13": [0.77, 4.48, 4.04], "Al18": [6.26, 1.54, 6.88], "Al20": [0.3, 1.85, 7.88], "Al21": [6.01, 4.32, 5.5], "Al25": [4.02, 8.12, 8.41], "Al26": [7.01, 2.92, 3.21], "Al31": [8.01, 0.44, 9.06], "Al32": [3.76, 2.52, 7.66], "Al38": [3.61, 10.84, 5.87], "Al42": [2.74, -0.1, 8.92], "Al44": [2.77, 4.52, 6.39], "N53": [7.32, 0.22, 7.42], "N57": [1.23, 5.27, 5.65], "N62": [3.53, 4.31, 8.02], "O66": [9.62, 1.18, 8.93], "O70": [4.61, 3.19, 2.69], "O71": [8.43, 1.85, 3.47], "O78": [6.48, 2.67, 5.6], "O82": [1.31, 0.37, 7.86], "O83": [5.06, 10.77, 10.17], "O86": [4.21, 4.43, 5.25], "O90": [3.36, 9.62, 7.87], "O92": [5.56, 8.0, 9.2], "O98": [2.37, 2.67, 6.41], "O107": [9.75, 3.78, 4.35], "Cl112": [4.18, 6.9, 6.55]}}, {"charge": "−1", "unpaired_electrons": 0, "carriers": "some trapped elsewhere in the film", "lowest_of_the_charges_tried_at_fermi_levels": "above 3.81 eV", "formation_energy_in_hse06_ev": 9.89, "formation_energy_in_r2scan_ev": 9.36, "correction_included_in_hse06_ev": 0.36, "bonds_of_the_added_Cl": "Al at 2.24, Al at 2.25 Å", "shortest_new_or_shortened_unbridged_contacts_between_the_films_cations": ["Al10–Al15 at 2.61 Å"], "trapped_pairs": [{"what": "a pair of electrons", "mainly_on": [{"atom": "Al10", "share": 0.3, "from_the_added_atom_angstrom": 7.3, "bonds": "O at 1.86, O at 1.86, O at 1.88, O at 2.22, Al at 2.61 Å"}, {"atom": "Al15", "share": 0.25, "from_the_added_atom_angstrom": 5.7, "bonds": "O at 1.85, N at 1.86, O at 1.89, Al at 2.61 Å"}]}], "unpaired_electrons_tried_in_either_method": [0, 2], "starts": {"HSE06": 1, "r²SCAN": 18}, "largest_force_ev_per_angstrom": 0.018, "relaxed_positions_of_atoms_that_moved_over_0.15_angstrom": {"Al10": [9.38, 1.98, 4.89], "Al13": [0.73, 4.46, 4.05], "Al15": [8.26, 10.72, 6.05], "Al18": [6.2, 1.51, 6.93], "Al20": [0.28, 1.86, 7.89], "Al21": [6.0, 4.27, 5.51], "Al25": [4.05, 8.11, 8.39], "Al26": [7.03, 2.93, 3.13], "Al31": [7.99, 0.43, 9.08], "Al32": [3.72, 2.51, 7.67], "Al38": [3.62, 10.84, 5.83], "Al40": [7.09, 8.66, 8.36], "Al42": [2.72, -0.11, 8.91], "Al44": [2.75, 4.53, 6.4], "N49": [0.29, 8.76, 8.81], "N53": [7.25, 0.15, 7.46], "N57": [1.22, 5.28, 5.65], "N58": [6.93, 8.18, 6.58], "N62": [3.48, 4.29, 8.04], "O66": [9.6, 1.18, 8.94], "O70": [4.59, 3.21, 2.67], "O71": [8.46, 1.88, 3.28], "O78": [6.43, 2.62, 5.65], "O82": [1.3, 0.38, 7.85], "O83": [5.07, 10.78, 10.18], "O86": [4.2, 4.42, 5.25], "O88": [6.98, 3.58, 1.41], "O89": [7.06, 10.2, 4.74], "O90": [3.34, 9.6, 7.88], "O92": [5.57, 8.03, 9.21], "O94": [2.07, 3.37, 3.74], "O97": [0.32, 8.02, 4.2], "O98": [2.37, 2.67, 6.39], "O103": [3.32, 1.55, 9.12], "O107": [9.72, 3.75, 4.36], "Cl112": [4.11, 6.86, 6.54]}}]}